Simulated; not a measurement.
{"formula": "NaCl", "space_group": "Fm-3m", "property": "band gap", "method": {"name": "HSE06, without phonons or spin–orbit coupling, but for the values that name the coupling", "program": "dft", "known_error": "In our tests on 19 halides to which it gave over 6 eV, HSE06 was 2 eV narrower than the measured gap on average."}, "values": {"band_gap_eV": 6.56, "gap_type": "direct", "valence_top_at": "Γ", "conduction_bottom_at": "Γ", "least_direct_gap_eV": 6.56, "band_gap_with_spin_orbit_eV": 6.52}, "measured": ["The measured band gap is 8.75 eV, at 300 K, taken here to be of the form with space group Fm-3m (quoted by Mishra and Makov, Materials, 2022).", "Another published value of the band gap is 8.5 eV, at an unstated temperature, taken here to be of the form with space group Fm-3m (quoted by Jana and Śmiga, arXiv:2611.38481, 2026).", "The measured optical gap is 7.9 eV, at an unstated temperature, from the lowest absorption peak, taken here to be of the form with space group Fm-3m (quoted by Onishi and Fu, arXiv:2406.06783, 2024).", "A measured gap includes the effects of vibrations and of spin–orbit coupling, which usually narrow it, and an optical one is lower again by the exciton's binding. Where the gap is indirect, a value that isn't said to be direct or indirect may be the lowest direct gap.", "A measured optical gap includes the effect of vibrations, which usually narrow it, by as much as 1 eV in the widest gaps. The exciton's binding lowers it too, and only some calculations include that. It can lie above a calculated one where the gap is indirect or forbidden, or where it is read from a Tauc plot, which depends on the kind of transition that is assumed.", "Measured: band gap 8.5 eV (NaCl type).", "Measured: band gap 8.8 eV (single crystal, approximate, from Wannier-Mott exciton series limit).", "Measured: band gap 8.8 eV (cubic).", "Measured: band gap 8.5 eV (rock-salt, approximate).", "Measured: band gap 8.75 eV."], "structure": {"cell": {"a": 5.606}, "sites": [["Na", "4a", 0, 0, 0], ["Cl", "4b", 0.5, 0.5, 0.5]], "relaxed_in": "r²SCAN", "starting_structure": "a measured one from the Crystallography Open Database"}, "ground_state": {"method": "r²SCAN", "program": "dft", "energy_above_hull_meV_per_atom": 0, "band_gap_eV": 5.97, "magnetic_order": "none"}, "notes_on_the_results": {"notes": ["The gap with spin–orbit coupling is HSE06's, less the 0.04 eV that the coupling takes from the gap in r²SCAN on this structure.", "The paper that quotes that gap has it only as the heading of a column, which also lists two silver halides' gaps at about the values that optical absorption gives at 4.2 K (Joesten, thesis, 1966)."]}, "run_times": {"this_property": ["HSE06 single point (2 atoms, 5×5×5 k-mesh): 8 s on 16 vCPUs (Intel Xeon).", "r²SCAN+SOC single point with band energies (2 atoms, 6×6×6 k-mesh, with a search for the band edges): 8 s on 4 vCPUs (Intel Xeon).", "Together these used 2.7 vCPU-minutes.", "Of these, the runs added for a study of the band edges with spin–orbit coupling used 32 vCPU-seconds."]}}